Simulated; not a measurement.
{"material": "CoSn₂ on GaAs(001)", "family": "metallic compounds on III–V and II–VI semiconductors", "design": {"semiconductor": "GaAs", "face": "(001)", "contact": "CoSn2"}, "name": "CoSn₂ on GaAs(001)", "semiconductor": "GaAs", "semiconductor_face": "(001)", "contact": "CoSn2", "contact_structure": "relaxed from COD 1524261", "contact_space_group": "I4/mcm", "spin": "none, so any magnetic order is left out", "terminating_element": null, "segregated_element": null, "method": "Periodic cells of alternating semiconductor and contact, each with two interfaces and its own orientation of the contact, which takes the strain. The learned potential PET-MAD chose each cell's endings and arrangement. Our DFT code then relaxed all but the semiconductor's middle in r²SCAN (PAW, 480 eV). A barrier joins r²SCAN's Fermi level to the bulk's HSE06 band edges through the electrostatic potential in that middle, with spin–orbit coupling in the valence edge. It and the interface energy are means of the cell's two interfaces. The interface energy is against the bulk semiconductor and the strained contact, whose strain energy is the learned potential's, at the chemical potentials given, which are in the middle of any range that is left free, and against the pure element for any added atoms. That with no reservoir has each cell at the potentials that favour it least, of those that the two crystals allow. A relaxation has settled once its forces are under 0.12 eV/Å and the next step promises under 0.03 eV, or once they are under 0.35 eV/Å and two steps have gained under 0.03 eV.", "check_against_measurements": {"summary": "This method failed its comparison with measurements on such contacts. Against 47 published barriers of cleanly laid contacts on III–V crystals, nearly all pure metals and two on an antimony-covered face, it was 0.30 eV off (root mean square), and 0.19 eV too low on average. The difference between two contacts on one crystal was 0.22 eV off, which is worse than the 0.17 eV of predicting none, though the difference between two semiconductors under one metal did beat that. These compounds, the ordered alloys and interface energies are unchecked. So these values are this method's, and aren't known to be a real contact's.", "properties": {}}, "notes": ["arsenic's chemical potential is against its layers as r²SCAN relaxed them, which lie much further apart than in grey arsenic", "every interface is clean and at 0 K; the search lets the outer 3 to 4 Å of each crystal mix, which for a reactive metal can take up most or all of the contact, as that may be only 11 Å thick", "the search is short and can miss the lowest arrangement, and the barriers have no image lowering or band bending", "the k-mesh is shifted to leave out the zone's centre, so states at a band's very edge aren't sampled; a negative barrier means that the Fermi level lies in the band, and its size is rough", "VASP supplied the band edges' small steps from the k-mesh to the true extrema, and the spin–orbit shift"], "caution": "Some of these results are doubtful; see the notes after them.", "electron_barrier_eV": 0.7, "hole_barrier_eV": 0.53, "hse06_band_gap_eV": 1.23, "interface_energy_J_per_m2": 0.65, "interface_energy_with_no_reservoir_J_per_m2": 0.84, "values_are": "means over the cells", "cells_without_a_result": 0, "barrier_standard_error_eV": 0.09, "barrier_standard_error_is": "from these cells' scatter", "chemical_potentials_against_the_elements_eV": {"Ga": -0.45, "As": -0.45, "Co": 0.03, "Sn": 0.03}, "cells": [{"contact_face": "(001)", "contact_strains_percent": [0.5, 0.4], "area_angstrom2": 80.4, "formula": "As35Co20Ga40Sn48", "electron_barrier_eV": 0.96, "hole_barrier_eV": 0.27, "interface_energy_J_per_m2": 0.73, "k_mesh": [4, 4, 1], "largest_force_eV_per_angstrom": 0.051, "relaxation_settled": true, "thickest_mixed_layer_angstrom": 0.0, "contact_atoms": 68, "contact_atoms_over_3.6_angstrom_from_the_semiconductors": 52, "structure_from_the_learned_potential": {"lattice_angstrom": [[4.01, 8.019, 0.0], [-8.019, 4.01, 0.0], [1.883, 1.039, 38.369]], "species": ["Sn", "Sn", "Sn", "Sn", "Sn", "Sn", "Sn", "Sn", "Co", "Co", "Co", "Co", "Sn", "Sn", "Sn", "Sn", "Sn", "Sn", "Sn", "Sn", "Ga", "Ga", "Ga", "Ga", "Ga", "As", "As", "As", "As", "As", "Ga", "Ga", "Ga", "Ga", "Ga", "As", "As", "As", "As", "As", "Ga", "Ga", "Ga", "Ga", "Ga", "As", "As", "As", "As", "As", "Ga", "Ga", "Ga", "Ga", "Ga", "As", "As", "As", "As", "As", "Ga", "Ga", "Ga", "Ga", "Ga", "As", "As", "As", "As", "As", "Ga", "Ga", "Ga", "Ga", "Ga", "As", "As", "As", "As", "As", "Ga", "Ga", "Ga", "Ga", "Ga", "As", "As", "As", "As", "As", "Ga", "Ga", "Ga", "Ga", "Ga", "Sn", "Sn", "Sn", "Sn", "Sn", "Sn", "Sn", "Sn", "Co", "Co", "Co", "Co", "Sn", "Sn", "Sn", "Sn", "Sn", "Sn", "Sn", "Sn", "Co", "Co", "Co", "Co", "Sn", "Sn", "Sn", "Sn", "Sn", "Sn", "Sn", "Sn", "Co", "Co", "Co", "Co", "Sn", "Sn", "Sn", "Sn", "Sn", "Sn", "Sn", "Sn", "Co", "Co", "Co", "Co"], "cartesian_positions_angstrom": [[2.272, 8.106, -15.154], [-1.102, 8.149, -15.134], [-3.141, 10.79, -15.107], [-1.133, 4.794, -15.128], [-3.762, 6.086, -15.083], [-3.79, 2.734, -15.086], [2.22, 4.748, -15.072], [0.939, 2.118, -15.06], [-1.408, 2.431, -13.92], [0.564, 6.471, -13.914], [-5.461, 4.389, -13.81], [-3.495, 8.432, -13.743], [-1.485, 7.272, -12.314], [1.429, 8.58, -12.32], [-0.198, 4.356, -12.317], [-3.252, 3.664, -12.283], [-2.318, 10.361, -12.242], [2.627, 5.711, -12.212], [-4.544, 6.462, -12.197], [0.438, 1.205, -12.201], [-6.115, 6.048, -9.979], [-1.112, 6.036, -9.84], [-2.925, 1.961, -9.78], [1.429, 5.981, -9.755], [-1.402, 10.022, -9.722], [-1.984, 4.001, -8.637], [-1.979, 7.98, -8.508], [-5.967, 4.064, -8.528], [1.983, 8.026, -8.502], [1.955, 3.966, -8.49], [-3.949, 4.093, -7.116], [-8.016, 4.015, -7.122], [-4.003, 8.002, -7.113], [-0.056, 3.932, -7.086], [0.004, 8.014, -7.03], [-4.001, 2.049, -5.683], [-4.001, 6.037, -5.654], [-4.008, 10.021, -5.702], [-0.006, 1.97, -5.652], [-0.01, 5.972, -5.669], [2.005, 6.015, -4.253], [-2.005, 2.005, -4.253], [-2.005, 6.015, -4.253], [-2.005, 10.024, -4.253], [-6.015, 6.015, -4.253], [2.005, 8.019, -2.835], [-2.005, 4.01, -2.835], [-2.005, 8.019, -2.835], [-6.015, 4.01, -2.835], [2.005, 4.01, -2.835], [-4.01, 8.019, -1.418], [4.01, 8.019, -1.418], [0.0, 4.01, -1.418], [0.0, 8.019, -1.418], [-4.01, 4.01, -1.418], [-4.01, 10.024, 0.0], [0.0, 2.005, 0.0], [0.0, 6.015, 0.0], [-4.01, 2.005, 0.0], [-4.01, 6.015, 0.0], [-2.005, 6.015, 1.418], [-2.005, 10.024, 1.418], [-6.015, 6.015, 1.418], [2.005, 6.015, 1.418], [-2.005, 2.005, 1.418], [-2.005, 8.019, 2.835], [-6.015, 4.01, 2.835], [2.005, 4.01, 2.835], [2.005, 8.019, 2.835], [-2.005, 4.01, 2.835], [0.0, 4.01, 4.253], [0.0, 8.019, 4.253], [-4.01, 4.01, 4.253], [-4.01, 8.019, 4.253], [0.0, 0.0, 4.253], [0.048, 6.006, 5.681], [-4.0, 1.999, 5.697], [-4.055, 6.028, 5.671], [-3.989, 10.014, 5.655], [-0.032, 2.012, 5.653], [-2.009, 6.028, 7.021], [-2.01, 10.016, 7.098], [-6.097, 6.091, 7.097], [-1.992, 1.992, 7.128], [2.088, 5.956, 7.127], [-6.041, 4.057, 8.466], [-2.006, 4.043, 8.48], [-2.027, 8.004, 8.507], [2.058, 7.967, 8.548], [1.991, 4.002, 8.661], [-4.039, 4.606, 9.74], [-0.083, 4.927, 9.796], [-0.001, 7.44, 9.791], [-3.971, 7.144, 9.847], [-7.955, 3.982, 9.958], [-3.656, 10.338, 12.135], [0.486, 8.626, 12.197], [-0.497, 1.467, 12.228], [-4.57, 3.566, 12.223], [-1.54, 4.347, 12.279], [-2.478, 7.392, 12.27], [1.452, 5.457, 12.318], [-5.535, 6.504, 12.337], [-1.582, 9.546, 13.734], [2.426, 7.511, 13.815], [-3.541, 5.478, 13.914], [0.464, 3.446, 13.934], [-3.228, 11.208, 15.031], [0.084, 7.802, 15.057], [-3.26, 7.851, 15.106], [-1.196, 5.177, 15.129], [-3.87, 3.13, 15.109], [-1.257, 1.811, 15.132], [2.148, 5.142, 15.161], [-5.902, 5.785, 15.178], [-1.552, 9.49, 16.451], [0.447, 3.483, 16.545], [-3.562, 5.484, 16.545], [2.456, 7.486, 16.497], [-1.898, 7.165, 17.827], [0.111, 1.138, 17.833], [-5.233, 3.804, 17.828], [0.778, 5.824, 17.842], [-3.883, 9.847, 17.807], [-1.892, 3.819, 17.841], [0.774, 9.151, 17.808], [-5.228, 7.16, 17.858], [-3.561, 5.482, 19.201], [2.453, 7.486, 19.17], [-1.557, 9.491, 19.181], [0.448, 3.478, 19.19], [-3.906, 3.145, 20.542], [2.119, 5.148, 20.541], [-3.224, 7.823, 20.556], [-1.228, 1.805, 20.527], [-5.895, 5.822, 20.561], [0.108, 7.826, 20.535], [-1.231, 5.144, 20.557], [-3.229, 11.149, 20.546], [-1.555, 9.492, 21.906], [0.442, 3.474, 21.832], [-3.562, 5.485, 21.874], [2.454, 7.482, 21.824]]}, "structure_relaxed_in_r2scan": {"lattice_angstrom": [[4.01, 8.019, 0.0], [-8.019, 4.01, 0.0], [1.879, 1.063, 38.429]], "species": ["Sn", "Sn", "Sn", "Sn", "Sn", "Sn", "Sn", "Sn", "Co", "Co", "Co", "Co", "Sn", "Sn", "Sn", "Sn", "Sn", "Sn", "Sn", "Sn", "Ga", "Ga", "Ga", "Ga", "Ga", "As", "As", "As", "As", "As", "Ga", "Ga", "Ga", "Ga", "Ga", "As", "As", "As", "As", "As", "Ga", "Ga", "Ga", "Ga", "Ga", "As", "As", "As", "As", "As", "Ga", "Ga", "Ga", "Ga", "Ga", "As", "As", "As", "As", "As", "Ga", "Ga", "Ga", "Ga", "Ga", "As", "As", "As", "As", "As", "Ga", "Ga", "Ga", "Ga", "Ga", "As", "As", "As", "As", "As", "Ga", "Ga", "Ga", "Ga", "Ga", "As", "As", "As", "As", "As", "Ga", "Ga", "Ga", "Ga", "Ga", "Sn", "Sn", "Sn", "Sn", "Sn", "Sn", "Sn", "Sn", "Co", "Co", "Co", "Co", "Sn", "Sn", "Sn", "Sn", "Sn", "Sn", "Sn", "Sn", "Co", "Co", "Co", "Co", "Sn", "Sn", "Sn", "Sn", "Sn", "Sn", "Sn", "Sn", "Co", "Co", "Co", "Co", "Sn", "Sn", "Sn", "Sn", "Sn", "Sn", "Sn", "Sn", "Co", "Co", "Co", "Co"], "cartesian_positions_angstrom": [[2.281, 8.092, -15.177], [-1.096, 8.129, -15.134], [-3.12, 10.775, -15.127], [-1.121, 4.774, -15.163], [-3.754, 6.072, -15.105], [-3.782, 2.726, -15.074], [2.237, 4.734, -15.092], [0.952, 2.093, -15.082], [-1.388, 2.421, -13.948], [0.59, 6.456, -13.932], [-5.438, 4.386, -13.806], [-3.482, 8.417, -13.756], [-1.487, 7.2, -12.294], [1.445, 8.576, -12.342], [-0.147, 4.31, -12.38], [-3.173, 3.692, -12.238], [-2.322, 10.342, -12.248], [2.655, 5.71, -12.192], [-4.541, 6.443, -12.204], [0.429, 1.162, -12.194], [-6.122, 6.058, -9.982], [-1.146, 6.075, -9.779], [-2.937, 1.994, -9.797], [1.414, 5.971, -9.751], [-1.408, 10.027, -9.714], [-1.991, 4.018, -8.616], [-1.99, 8.001, -8.466], [-5.996, 4.071, -8.52], [1.967, 8.043, -8.518], [1.955, 3.968, -8.468], [-3.965, 4.102, -7.114], [-8.031, 4.022, -7.124], [-4.018, 8.013, -7.094], [-0.062, 3.936, -7.073], [0.006, 8.028, -7.013], [-4.002, 2.062, -5.678], [-4.008, 6.045, -5.649], [-4.013, 10.033, -5.698], [-0.007, 1.969, -5.649], [-0.006, 5.978, -5.665], [2.005, 6.015, -4.253], [-2.005, 2.005, -4.253], [-2.005, 6.015, -4.253], [-2.005, 10.024, -4.253], [-6.015, 6.015, -4.253], [2.005, 8.019, -2.835], [-2.005, 4.01, -2.835], [-2.005, 8.019, -2.835], [-6.015, 4.01, -2.835], [2.005, 4.01, -2.835], [-4.01, 8.019, -1.418], [4.01, 8.019, -1.418], [0.0, 4.01, -1.418], [0.0, 8.019, -1.418], [-4.01, 4.01, -1.418], [-4.01, 10.024, 0.0], [0.0, 2.005, 0.0], [0.0, 6.015, 0.0], [-4.01, 2.005, 0.0], [-4.01, 6.015, 0.0], [-2.005, 6.015, 1.418], [-2.005, 10.024, 1.418], [-6.015, 6.015, 1.418], [2.005, 6.015, 1.418], [-2.005, 2.005, 1.418], [-2.005, 8.019, 2.835], [-6.015, 4.01, 2.835], [2.005, 4.01, 2.835], [2.005, 8.019, 2.835], [-2.005, 4.01, 2.835], [0.0, 4.01, 4.253], [0.0, 8.019, 4.253], [-4.01, 4.01, 4.253], [-4.01, 8.019, 4.253], [0.0, 0.0, 4.253], [0.052, 6.012, 5.675], [-3.999, 2.003, 5.692], [-4.06, 6.027, 5.666], [-3.987, 10.022, 5.648], [-0.037, 2.012, 5.644], [-2.007, 6.031, 7.005], [-2.01, 10.024, 7.081], [-6.102, 6.094, 7.082], [-1.99, 2.003, 7.117], [2.086, 5.974, 7.116], [-6.049, 4.055, 8.442], [-1.996, 4.051, 8.474], [-2.038, 8.016, 8.479], [2.06, 7.997, 8.529], [1.978, 4.015, 8.632], [-4.045, 4.615, 9.71], [-0.074, 4.945, 9.801], [-0.01, 7.448, 9.759], [-3.987, 7.174, 9.804], [-7.95, 3.962, 9.961], [-3.644, 10.305, 12.125], [0.486, 8.635, 12.172], [-0.53, 1.452, 12.233], [-4.565, 3.549, 12.19], [-1.551, 4.317, 12.259], [-2.479, 7.393, 12.244], [1.448, 5.411, 12.295], [-5.519, 6.496, 12.334], [-1.566, 9.55, 13.746], [2.435, 7.465, 13.807], [-3.541, 5.457, 13.929], [0.464, 3.428, 13.931], [-3.232, 11.192, 15.044], [0.093, 7.79, 15.055], [-3.248, 7.836, 15.109], [-1.197, 5.16, 15.13], [-3.875, 3.122, 15.111], [-1.251, 1.791, 15.146], [2.145, 5.124, 15.17], [-5.906, 5.776, 15.193], [-1.551, 9.479, 16.477], [0.439, 3.474, 16.562], [-3.564, 5.478, 16.557], [2.456, 7.48, 16.518], [-1.901, 7.157, 17.839], [0.112, 1.129, 17.855], [-5.226, 3.796, 17.844], [0.78, 5.817, 17.857], [-3.881, 9.842, 17.819], [-1.891, 3.814, 17.854], [0.768, 9.133, 17.821], [-5.225, 7.154, 17.869], [-3.555, 5.469, 19.218], [2.448, 7.483, 19.2], [-1.562, 9.484, 19.202], [0.454, 3.476, 19.211], [-3.908, 3.146, 20.572], [2.122, 5.146, 20.568], [-3.215, 7.815, 20.582], [-1.228, 1.8, 20.557], [-5.89, 5.825, 20.58], [0.112, 7.828, 20.563], [-1.232, 5.135, 20.583], [-3.234, 11.136, 20.569], [-1.548, 9.498, 21.923], [0.436, 3.469, 21.867], [-3.562, 5.491, 21.903], [2.449, 7.485, 21.869]]}}, {"contact_face": "(101)", "contact_strains_percent": [-3.7, -4.7], "area_angstrom2": 96.5, "formula": "As54Co25Ga49Sn52", "electron_barrier_eV": 0.63, "hole_barrier_eV": 0.59, "interface_energy_J_per_m2": 0.58, "k_mesh": [4, 2, 1], "largest_force_eV_per_angstrom": 0.055, "relaxation_settled": true, "thickest_mixed_layer_angstrom": 2.4, "contact_atoms": 77, "contact_atoms_over_3.6_angstrom_from_the_semiconductors": 49, "structure_from_the_learned_potential": {"lattice_angstrom": [[8.019, 0.0, 0.0], [0.0, 12.029, 0.0], [-1.043, 3.584, 39.342]], "species": ["Sn", "Sn", "Sn", "Sn", "Co", "Co", "Co", "Co", "Sn", "Sn", "Sn", "Sn", "Sn", "Sn", "Sn", "Sn", "Co", "Co", "Co", "Co", "Sn", "Sn", "Sn", "Sn", "As", "As", "As", "As", "As", "As", "Ga", "Ga", "Ga", "Ga", "Ga", "Ga", "As", "As", "As", "As", "As", "As", "Ga", "Ga", "Ga", "Ga", "Ga", "Ga", "As", "As", "As", "As", "As", "As", "Ga", "Ga", "Ga", "Ga", "Ga", "Ga", "As", "As", "As", "As", "As", "As", "Ga", "Ga", "Ga", "Ga", "Ga", "Ga", "As", "As", "As", "As", "As", "As", "Ga", "Ga", "Ga", "Ga", "Ga", "Ga", "As", "As", "As", "As", "As", "As", "Ga", "Ga", "Ga", "Ga", "Ga", "Ga", "As", "As", "As", "As", "As", "As", "Ga", "Ga", "Ga", "Ga", "Ga", "Ga", "As", "As", "As", "As", "As", "As", "Ga", "Ga", "Ga", "Ga", "Ga", "Ga", "As", "As", "As", "As", "As", "As", "Sn", "Sn", "Sn", "Co", "Sn", "Sn", "Sn", "Sn", "Sn", "Co", "Ga", "Co", "Sn", "Co", "Co", "Sn", "Sn", "Sn", "Sn", "Sn", "Sn", "Sn", "Co", "Co", "Co", "Co", "Sn", "Sn", "Sn", "Sn", "Sn", "Sn", "Sn", "Sn", "Co", "Co", "Co", "Co", "Sn", "Sn", "Sn", "Sn", "Sn", "Sn", "Sn", "Sn", "Co", "Co", "Co", "Co", "Sn", "Sn", "Sn", "Sn"], "cartesian_positions_angstrom": [[4.347, 6.991, -16.083], [0.368, 9.984, -16.044], [0.339, 3.964, -16.022], [4.358, 0.96, -15.989], [1.987, 7.975, -15.777], [5.957, 4.989, -15.729], [5.959, 10.981, -15.731], [1.966, 1.973, -15.704], [7.62, 6.993, -15.394], [3.532, 10.037, -15.334], [3.6, 3.974, -15.292], [7.575, 0.975, -15.247], [6.042, 8.998, -13.971], [2.104, 6.047, -13.909], [2.011, 12.044, -13.824], [6.06, 3.056, -13.803], [7.686, 10.85, -13.637], [7.69, 5.027, -13.609], [3.673, 1.955, -13.519], [3.652, 8.123, -13.549], [5.338, 6.102, -13.258], [1.301, 3.036, -13.162], [5.273, 11.932, -13.121], [1.209, 8.82, -13.088], [4.02, 9.769, -11.711], [7.956, 6.258, -11.583], [7.959, 10.994, -11.33], [3.946, 2.55, -11.254], [3.998, 5.105, -11.149], [0.022, 1.507, -11.14], [2.064, 10.167, -10.12], [5.941, 10.035, -10.061], [1.877, 5.948, -10.033], [6.07, 5.925, -9.923], [5.984, 2.033, -9.854], [1.984, 2.026, -9.744], [2.006, 8.062, -8.713], [6.016, 8.02, -8.618], [5.912, 11.996, -8.519], [2.096, 11.999, -8.461], [1.941, 4.06, -8.429], [6.098, 3.998, -8.417], [3.99, 8.036, -7.192], [0.021, 8.022, -7.188], [8.001, 11.987, -7.155], [4.016, 4.045, -7.093], [4.021, 12.02, -6.987], [0.013, 3.995, -6.957], [4.009, 2.038, -5.658], [4.007, 6.053, -5.699], [4.009, 9.983, -5.665], [8.021, 1.939, -5.662], [8.024, 6.056, -5.667], [8.02, 10.0, -5.709], [6.015, 10.024, -4.253], [6.015, 2.005, -4.253], [6.015, 6.015, -4.253], [2.005, 10.024, -4.253], [2.005, 2.005, -4.253], [2.005, 6.015, -4.253], [6.015, 0.0, -2.835], [6.015, 4.01, -2.835], [6.015, 8.019, -2.835], [2.005, 12.029, -2.835], [2.005, 4.01, -2.835], [2.005, 8.019, -2.835], [0.0, 8.019, -1.418], [0.0, 0.0, -1.418], [0.0, 4.01, -1.418], [4.01, 8.019, -1.418], [4.01, 0.0, -1.418], [4.01, 4.01, -1.418], [0.0, 10.024, 0.0], [0.0, 2.005, 0.0], [0.0, 6.015, 0.0], [4.01, 10.024, 0.0], [4.01, 2.005, 0.0], [4.01, 6.015, 0.0], [2.005, 6.015, 1.418], [2.005, 10.024, 1.418], [2.005, 2.005, 1.418], [6.015, 6.015, 1.418], [6.015, 10.024, 1.418], [6.015, 2.005, 1.418], [2.005, 8.019, 2.835], [2.005, 12.029, 2.835], [2.005, 4.01, 2.835], [6.015, 8.019, 2.835], [6.015, 12.029, 2.835], [6.015, 4.01, 2.835], [4.01, 4.01, 4.253], [4.01, 8.019, 4.253], [4.01, 0.0, 4.253], [8.019, 4.01, 4.253], [8.019, 8.019, 4.253], [8.019, 0.0, 4.253], [4.013, 6.0, 5.699], [4.012, 10.015, 5.658], [4.004, 2.024, 5.677], [8.011, 5.998, 5.694], [8.015, 10.02, 5.651], [8.023, 2.028, 5.678], [1.999, 10.023, 7.052], [6.017, 10.027, 7.066], [6.013, 2.049, 7.086], [2.004, 2.051, 7.109], [1.998, 5.987, 7.113], [6.016, 5.992, 7.141], [2.014, -0.0, 8.436], [6.029, 0.024, 8.441], [1.972, 8.017, 8.486], [6.02, 8.034, 8.513], [2.006, 4.025, 8.626], [6.008, 3.989, 8.632], [4.025, 0.025, 9.81], [0.012, 12.003, 9.816], [3.981, 7.985, 9.859], [8.015, 7.935, 9.941], [8.016, 3.889, 10.074], [4.009, 3.969, 10.098], [3.998, 10.052, 11.2], [0.037, 10.028, 11.264], [0.238, 1.792, 11.429], [3.822, 1.846, 11.442], [3.977, 6.148, 11.443], [7.943, 6.0, 11.478], [2.052, 10.948, 12.757], [5.995, 10.451, 12.883], [6.023, 1.442, 12.882], [2.051, 1.489, 12.969], [1.915, 6.945, 13.054], [5.972, 6.82, 13.182], [2.076, 3.887, 13.377], [4.746, 4.569, 14.711], [0.394, 1.441, 14.863], [5.883, 8.773, 14.898], [4.169, 10.403, 15.128], [2.096, 11.509, 15.187], [3.73, 1.478, 15.173], [2.277, 5.466, 15.239], [6.152, 2.474, 15.241], [7.818, 10.302, 15.413], [7.836, 4.525, 15.42], [3.7, 7.538, 15.477], [2.31, 3.472, 16.883], [6.296, 6.642, 16.715], [2.143, 9.497, 16.935], [6.197, 0.438, 16.839], [3.937, 5.564, 17.273], [7.782, 8.582, 17.428], [3.783, 11.535, 17.33], [7.876, 2.541, 17.294], [1.401, 6.563, 17.449], [5.434, 9.566, 17.597], [1.44, 0.534, 17.6], [5.481, 3.544, 17.577], [7.915, 10.588, 19.064], [3.928, 1.553, 19.014], [7.954, 4.569, 18.998], [3.912, 7.525, 19.01], [1.534, 2.56, 19.394], [5.548, 5.527, 19.414], [1.53, 8.552, 19.42], [5.517, 11.578, 19.405], [7.138, 1.557, 19.698], [3.14, 4.558, 19.71], [7.136, 7.529, 19.742], [3.131, 10.557, 19.741], [1.612, 0.549, 21.154], [5.632, 3.55, 21.191], [1.616, 6.543, 21.179], [5.619, 9.546, 21.161], [3.23, 2.547, 21.49], [7.238, 5.547, 21.527], [3.231, 8.536, 21.497], [7.236, 11.561, 21.487], [0.836, 3.556, 21.878], [4.843, 6.542, 21.897], [0.828, 9.536, 21.864], [4.847, 0.55, 21.863]]}, "structure_relaxed_in_r2scan": {"lattice_angstrom": [[8.019, 0.0, 0.0], [0.0, 12.029, 0.0], [-1.02, 3.575, 39.42]], "species": ["Sn", "Sn", "Sn", "Sn", "Co", "Co", "Co", "Co", "Sn", "Sn", "Sn", "Sn", "Sn", "Sn", "Sn", "Sn", "Co", "Co", "Co", "Co", "Sn", "Sn", "Sn", "Sn", "As", "As", "As", "As", "As", "As", "Ga", "Ga", "Ga", "Ga", "Ga", "Ga", "As", "As", "As", "As", "As", "As", "Ga", "Ga", "Ga", "Ga", "Ga", "Ga", "As", "As", "As", "As", "As", "As", "Ga", "Ga", "Ga", "Ga", "Ga", "Ga", "As", "As", "As", "As", "As", "As", "Ga", "Ga", "Ga", "Ga", "Ga", "Ga", "As", "As", "As", "As", "As", "As", "Ga", "Ga", "Ga", "Ga", "Ga", "Ga", "As", "As", "As", "As", "As", "As", "Ga", "Ga", "Ga", "Ga", "Ga", "Ga", "As", "As", "As", "As", "As", "As", "Ga", "Ga", "Ga", "Ga", "Ga", "Ga", "As", "As", "As", "As", "As", "As", "Ga", "Ga", "Ga", "Ga", "Ga", "Ga", "As", "As", "As", "As", "As", "As", "Sn", "Sn", "Sn", "Co", "Sn", "Sn", "Sn", "Sn", "Sn", "Co", "Ga", "Co", "Sn", "Co", "Co", "Sn", "Sn", "Sn", "Sn", "Sn", "Sn", "Sn", "Co", "Co", "Co", "Co", "Sn", "Sn", "Sn", "Sn", "Sn", "Sn", "Sn", "Sn", "Co", "Co", "Co", "Co", "Sn", "Sn", "Sn", "Sn", "Sn", "Sn", "Sn", "Sn", "Co", "Co", "Co", "Co", "Sn", "Sn", "Sn", "Sn"], "cartesian_positions_angstrom": [[4.305, 6.955, -16.151], [0.34, 9.968, -16.061], [0.298, 3.938, -16.049], [4.323, 0.928, -16.001], [1.948, 7.951, -15.84], [5.915, 4.968, -15.804], [5.941, 10.969, -15.777], [1.932, 1.962, -15.757], [7.577, 6.948, -15.424], [3.507, 9.992, -15.356], [3.589, 3.926, -15.304], [7.545, 0.944, -15.244], [6.019, 8.989, -14.012], [2.085, 6.064, -13.947], [1.996, 12.047, -13.839], [6.042, 3.053, -13.802], [7.654, 10.835, -13.592], [7.662, 5.037, -13.582], [3.641, 1.952, -13.489], [3.625, 8.171, -13.472], [5.289, 6.085, -13.308], [1.297, 3.033, -13.204], [5.253, 11.924, -13.14], [1.179, 8.824, -13.152], [4.037, 9.796, -11.669], [7.952, 6.291, -11.588], [7.978, 10.97, -11.303], [3.949, 2.544, -11.251], [4.038, 5.101, -11.136], [0.064, 1.483, -11.146], [2.1, 10.182, -10.091], [5.953, 10.023, -10.037], [1.895, 5.954, -10.072], [6.085, 5.944, -9.92], [6.0, 2.025, -9.877], [2.007, 2.035, -9.736], [2.01, 8.06, -8.705], [6.024, 8.02, -8.583], [5.916, 12.001, -8.513], [2.093, 12.013, -8.437], [1.943, 4.08, -8.432], [6.106, 3.996, -8.427], [3.987, 8.041, -7.186], [0.033, 8.023, -7.181], [7.999, 11.993, -7.147], [4.02, 4.049, -7.104], [4.027, 12.029, -6.981], [0.013, 3.999, -6.963], [4.01, 2.045, -5.657], [4.008, 6.056, -5.697], [4.009, 9.99, -5.661], [8.021, 1.948, -5.66], [8.023, 6.058, -5.665], [8.021, 10.004, -5.701], [6.015, 10.024, -4.253], [6.015, 2.005, -4.253], [6.015, 6.015, -4.253], [2.005, 10.024, -4.253], [2.005, 2.005, -4.253], [2.005, 6.015, -4.253], [6.015, 0.0, -2.835], [6.015, 4.01, -2.835], [6.015, 8.019, -2.835], [2.005, 12.029, -2.835], [2.005, 4.01, -2.835], [2.005, 8.019, -2.835], [0.0, 8.019, -1.418], [0.0, 0.0, -1.418], [0.0, 4.01, -1.418], [4.01, 8.019, -1.418], [4.01, 0.0, -1.418], [4.01, 4.01, -1.418], [0.0, 10.024, 0.0], [0.0, 2.005, 0.0], [0.0, 6.015, 0.0], [4.01, 10.024, 0.0], [4.01, 2.005, 0.0], [4.01, 6.015, 0.0], [2.005, 6.015, 1.418], [2.005, 10.024, 1.418], [2.005, 2.005, 1.418], [6.015, 6.015, 1.418], [6.015, 10.024, 1.418], [6.015, 2.005, 1.418], [2.005, 8.019, 2.835], [2.005, 12.029, 2.835], [2.005, 4.01, 2.835], [6.015, 8.019, 2.835], [6.015, 12.029, 2.835], [6.015, 4.01, 2.835], [4.01, 4.01, 4.253], [4.01, 8.019, 4.253], [4.01, 0.0, 4.253], [8.019, 4.01, 4.253], [8.019, 8.019, 4.253], [8.019, 0.0, 4.253], [4.015, 6.003, 5.693], [4.012, 10.015, 5.655], [4.007, 2.022, 5.675], [8.013, 6.002, 5.686], [8.016, 10.022, 5.646], [8.029, 2.025, 5.675], [1.998, 10.021, 7.044], [6.019, 10.026, 7.058], [6.018, 2.044, 7.082], [2.009, 2.055, 7.112], [2.0, 5.983, 7.107], [6.019, 5.988, 7.135], [2.02, -0.004, 8.424], [6.033, 0.016, 8.434], [1.962, 8.02, 8.469], [6.02, 8.039, 8.496], [2.013, 4.031, 8.622], [6.014, 3.987, 8.614], [4.027, 0.039, 9.815], [0.02, 12.014, 9.819], [3.975, 7.998, 9.839], [8.011, 7.936, 9.94], [8.016, 3.88, 10.07], [4.024, 3.973, 10.096], [3.982, 10.054, 11.202], [0.063, 10.031, 11.269], [0.238, 1.807, 11.423], [3.829, 1.874, 11.434], [3.994, 6.156, 11.412], [7.92, 5.995, 11.474], [2.058, 11.005, 12.763], [6.003, 10.44, 12.858], [6.025, 1.437, 12.864], [2.048, 1.53, 12.942], [1.917, 6.946, 13.024], [5.955, 6.829, 13.195], [2.068, 3.905, 13.41], [4.75, 4.571, 14.739], [0.397, 1.427, 14.852], [5.881, 8.805, 14.903], [4.144, 10.407, 15.131], [2.08, 11.506, 15.2], [3.718, 1.47, 15.188], [2.303, 5.49, 15.261], [6.153, 2.456, 15.23], [7.844, 10.27, 15.404], [7.849, 4.473, 15.445], [3.686, 7.566, 15.477], [2.344, 3.484, 16.887], [6.311, 6.662, 16.69], [2.15, 9.521, 16.966], [6.185, 0.489, 16.876], [3.976, 5.58, 17.281], [7.788, 8.586, 17.426], [3.792, 11.539, 17.393], [7.894, 2.556, 17.342], [1.418, 6.574, 17.46], [5.454, 9.598, 17.574], [1.447, 0.55, 17.593], [5.502, 3.555, 17.592], [7.926, 10.584, 19.072], [3.935, 1.545, 19.044], [7.971, 4.571, 19.028], [3.936, 7.511, 19.014], [1.538, 2.552, 19.446], [5.532, 5.49, 19.508], [1.522, 8.529, 19.426], [5.521, 11.571, 19.428], [7.14, 1.555, 19.733], [3.138, 4.548, 19.732], [7.121, 7.519, 19.718], [3.127, 10.548, 19.756], [1.612, 0.532, 21.196], [5.64, 3.535, 21.252], [1.618, 6.542, 21.216], [5.622, 9.534, 21.179], [3.223, 2.535, 21.502], [7.241, 5.562, 21.508], [3.23, 8.537, 21.451], [7.222, 11.56, 21.487], [0.823, 3.554, 21.928], [4.82, 6.531, 21.927], [0.807, 9.518, 21.88], [4.838, 0.546, 21.894]]}}, {"contact_face": "(110)", "contact_strains_percent": [4.4, -4.7], "area_angstrom2": 96.5, "formula": "As48Co17Ga44Sn49", "electron_barrier_eV": 0.6, "hole_barrier_eV": 0.62, "interface_energy_J_per_m2": 0.58, "k_mesh": [6, 2, 1], "largest_force_eV_per_angstrom": 0.085, "relaxation_settled": true, "thickest_mixed_layer_angstrom": 0.0, "contact_atoms": 66, "contact_atoms_over_3.6_angstrom_from_the_semiconductors": 52, "structure_from_the_learned_potential": {"lattice_angstrom": [[4.01, 4.01, 0.0], [-12.029, 12.029, 0.0], [-5.567, 5.72, 36.467]], "species": ["Sn", "Sn", "Sn", "Sn", "Sn", "Sn", "Sn", "Sn", "Sn", "Sn", "Sn", "Sn", "Sn", "Sn", "Sn", "Sn", "Ga", "Ga", "As", "As", "As", "As", "As", "As", "Ga", "Ga", "Ga", "Ga", "Ga", "Ga", "As", "As", "As", "As", "As", "As", "Ga", "Ga", "Ga", "Ga", "Ga", "Ga", "As", "As", "As", "As", "As", "As", "Ga", "Ga", "Ga", "Ga", "Ga", "Ga", "As", "As", "As", "As", "As", "As", "Ga", "Ga", "Ga", "Ga", "Ga", "Ga", "As", "As", "As", "As", "As", "As", "Ga", "Ga", "Ga", "Ga", "Ga", "Ga", "As", "As", "As", "As", "As", "As", "Ga", "Ga", "Ga", "Ga", "Ga", "Ga", "As", "As", "As", "As", "As", "As", "Ga", "Ga", "Ga", "Ga", "Ga", "Ga", "As", "As", "As", "As", "As", "As", "Sn", "Sn", "Sn", "Co", "Sn", "Sn", "Sn", "Sn", "Sn", "Sn", "Sn", "Sn", "Sn", "Sn", "Sn", "Sn", "Sn", "Sn", "Co", "Co", "Co", "Co", "Co", "Co", "Co", "Co", "Sn", "Sn", "Sn", "Sn", "Sn", "Sn", "Sn", "Sn", "Sn", "Sn", "Sn", "Sn", "Sn", "Sn", "Sn", "Sn", "Co", "Co", "Co", "Co", "Co", "Co", "Co", "Co"], "cartesian_positions_angstrom": [[2.468, 5.555, -14.05], [-2.516, 6.504, -14.091], [-8.536, 12.57, -13.732], [-3.519, 11.485, -13.807], [-5.539, 5.471, -12.53], [1.48, 2.586, -12.479], [-11.629, 11.761, -12.427], [-4.426, 8.288, -12.474], [-6.539, 10.5, -12.338], [-9.502, 9.522, -12.326], [-0.611, 4.673, -12.407], [0.557, 7.411, -12.424], [-2.562, 5.955, -10.384], [-1.498, 2.047, -10.419], [-2.822, 10.081, -10.031], [-9.217, 13.969, -10.017], [-5.548, 10.126, -9.817], [-6.492, 13.929, -9.809], [-2.004, 7.973, -8.614], [2.012, 4.054, -8.608], [-1.999, 3.996, -8.582], [-10.016, 11.944, -8.511], [-6.018, 8.094, -8.523], [-6.013, 12.025, -8.387], [-3.994, 3.989, -7.142], [-0.01, 4.023, -7.14], [3.971, 4.063, -7.108], [-3.966, 7.963, -7.114], [-8.042, 11.976, -7.028], [-7.992, 8.064, -7.035], [-8.019, 10.018, -5.61], [-8.028, 14.052, -5.699], [-4.013, 5.981, -5.691], [-4.001, 10.0, -5.701], [0.006, 2.033, -5.688], [-0.0, 6.012, -5.7], [-6.015, 6.015, -4.253], [-6.015, 10.024, -4.253], [-2.005, 2.005, -4.253], [-2.005, 6.015, -4.253], [-10.024, 10.024, -4.253], [-10.024, 14.034, -4.253], [-6.015, 8.019, -2.835], [-6.015, 12.029, -2.835], [-2.005, 4.01, -2.835], [-2.005, 8.019, -2.835], [-10.024, 12.029, -2.835], [2.005, 4.01, -2.835], [-4.01, 4.01, -1.418], [-4.01, 8.019, -1.418], [0.0, 0.0, -1.418], [0.0, 4.01, -1.418], [-8.019, 8.019, -1.418], [-8.019, 12.029, -1.418], [-4.01, 6.015, 0.0], [-4.01, 10.024, 0.0], [0.0, 2.005, 0.0], [0.0, 6.015, 0.0], [-8.019, 10.024, 0.0], [-8.019, 14.034, 0.0], [-2.005, 2.005, 1.418], [-2.005, 6.015, 1.418], [-10.024, 10.024, 1.418], [2.005, 2.005, 1.418], [-6.015, 6.015, 1.418], [-6.015, 10.024, 1.418], [-2.005, 4.01, 2.835], [-2.005, 8.019, 2.835], [-10.024, 12.029, 2.835], [2.005, 4.01, 2.835], [-6.015, 8.019, 2.835], [-6.015, 12.029, 2.835], [0.0, 0.0, 4.253], [0.0, 4.01, 4.253], [-8.019, 8.019, 4.253], [-8.019, 12.029, 4.253], [-4.01, 4.01, 4.253], [-4.01, 8.019, 4.253], [-0.008, 2.002, 5.674], [0.009, 6.009, 5.672], [-8.029, 10.021, 5.666], [-8.032, 14.042, 5.678], [-4.008, 6.02, 5.686], [-3.999, 10.019, 5.672], [-6.015, 9.997, 7.06], [-1.988, 6.0, 7.088], [-10.033, 10.074, 7.091], [-6.016, 6.035, 7.109], [2.006, 6.002, 7.108], [-10.043, 14.03, 7.101], [-6.045, 12.021, 8.424], [-1.955, 8.013, 8.501], [-2.001, 4.0, 8.533], [1.988, 3.996, 8.538], [-6.035, 8.039, 8.562], [-10.029, 12.057, 8.559], [-3.945, 7.97, 9.884], [-4.133, 12.126, 9.893], [-7.951, 12.11, 9.926], [-0.012, 4.026, 9.965], [-3.983, 3.995, 9.968], [3.966, 4.001, 9.967], [-4.02, 10.038, 11.23], [-8.411, 10.127, 11.368], [-3.93, 6.021, 11.396], [0.036, 2.002, 11.405], [0.026, 6.019, 11.418], [-7.736, 14.057, 11.475], [-6.198, 9.482, 12.563], [-9.864, 12.986, 12.661], [-6.05, 6.617, 12.912], [-10.036, 10.492, 12.982], [2.062, 5.218, 13.044], [-1.943, 6.224, 13.289], [-8.967, 9.212, 14.965], [-2.95, 3.128, 15.147], [-11.289, 11.28, 15.072], [-0.231, 4.323, 15.2], [-3.887, 8.145, 15.177], [-5.026, 5.21, 15.257], [1.853, 2.266, 15.195], [-5.963, 10.324, 15.214], [-7.031, 7.264, 16.552], [-8.118, 12.255, 16.485], [-1.099, 1.233, 16.699], [-2.052, 6.225, 16.869], [-2.5, 8.74, 17.396], [-1.605, 3.73, 17.458], [-8.65, 14.749, 17.341], [-7.557, 9.768, 17.249], [-4.525, 6.733, 17.43], [0.426, 5.735, 17.446], [-10.635, 12.728, 17.308], [-5.557, 11.783, 17.329], [-5.022, 9.251, 18.067], [-4.054, 4.216, 18.214], [0.884, 3.226, 18.144], [-10.106, 10.241, 17.957], [-6.043, 6.244, 19.575], [-1.047, 5.206, 19.748], [-0.087, 0.17, 19.581], [-7.071, 11.232, 19.477], [-3.062, 7.271, 19.683], [-2.102, 2.224, 19.702], [-9.141, 13.236, 19.501], [-8.092, 8.281, 19.496], [-4.072, 4.256, 21.221], [0.927, 3.174, 21.172], [-10.086, 10.201, 20.98], [-5.096, 9.288, 21.04], [-4.59, 6.824, 21.806], [0.438, 5.714, 21.97], [-10.593, 12.661, 21.724], [-5.591, 11.753, 21.763], [-2.575, 8.793, 21.806], [-1.568, 3.71, 21.927], [-8.587, 14.7, 21.744], [-7.592, 9.745, 21.784]]}, "structure_relaxed_in_r2scan": {"lattice_angstrom": [[4.01, 4.01, 0.0], [-12.029, 12.029, 0.0], [-5.57, 5.71, 36.385]], "species": ["Sn", "Sn", "Sn", "Sn", "Sn", "Sn", "Sn", "Sn", "Sn", "Sn", "Sn", "Sn", "Sn", "Sn", "Sn", "Sn", "Ga", "Ga", "As", "As", "As", "As", "As", "As", "Ga", "Ga", "Ga", "Ga", "Ga", "Ga", "As", "As", "As", "As", "As", "As", "Ga", "Ga", "Ga", "Ga", "Ga", "Ga", "As", "As", "As", "As", "As", "As", "Ga", "Ga", "Ga", "Ga", "Ga", "Ga", "As", "As", "As", "As", "As", "As", "Ga", "Ga", "Ga", "Ga", "Ga", "Ga", "As", "As", "As", "As", "As", "As", "Ga", "Ga", "Ga", "Ga", "Ga", "Ga", "As", "As", "As", "As", "As", "As", "Ga", "Ga", "Ga", "Ga", "Ga", "Ga", "As", "As", "As", "As", "As", "As", "Ga", "Ga", "Ga", "Ga", "Ga", "Ga", "As", "As", "As", "As", "As", "As", "Sn", "Sn", "Sn", "Co", "Sn", "Sn", "Sn", "Sn", "Sn", "Sn", "Sn", "Sn", "Sn", "Sn", "Sn", "Sn", "Sn", "Sn", "Co", "Co", "Co", "Co", "Co", "Co", "Co", "Co", "Sn", "Sn", "Sn", "Sn", "Sn", "Sn", "Sn", "Sn", "Sn", "Sn", "Sn", "Sn", "Sn", "Sn", "Sn", "Sn", "Co", "Co", "Co", "Co", "Co", "Co", "Co", "Co"], "cartesian_positions_angstrom": [[2.469, 5.574, -14.08], [-2.527, 6.493, -14.109], [-8.53, 12.62, -13.66], [-3.515, 11.457, -13.761], [-5.572, 5.423, -12.487], [1.483, 2.634, -12.43], [-11.637, 11.81, -12.383], [-4.428, 8.246, -12.428], [-6.538, 10.479, -12.279], [-9.492, 9.559, -12.265], [-0.636, 4.699, -12.379], [0.564, 7.387, -12.38], [-2.558, 5.972, -10.41], [-1.548, 2.025, -10.421], [-2.863, 10.099, -10.021], [-9.168, 13.949, -10.025], [-5.588, 10.16, -9.779], [-6.443, 13.893, -9.774], [-2.011, 7.982, -8.611], [2.017, 4.035, -8.596], [-1.991, 4.002, -8.6], [-10.012, 11.942, -8.509], [-6.024, 8.1, -8.513], [-6.014, 12.026, -8.305], [-3.987, 3.985, -7.161], [-0.009, 4.023, -7.15], [3.979, 4.071, -7.114], [-3.97, 7.954, -7.12], [-8.062, 11.981, -7.011], [-7.975, 8.061, -7.013], [-8.019, 10.021, -5.594], [-8.032, 14.06, -5.686], [-4.012, 5.973, -5.686], [-3.997, 9.993, -5.688], [0.005, 2.039, -5.679], [-0.0, 6.012, -5.7], [-6.015, 6.015, -4.253], [-6.015, 10.024, -4.253], [-2.005, 2.005, -4.253], [-2.005, 6.015, -4.253], [-10.024, 10.024, -4.253], [-10.024, 14.034, -4.253], [-6.015, 8.019, -2.835], [-6.015, 12.029, -2.835], [-2.005, 4.01, -2.835], [-2.005, 8.019, -2.835], [-10.024, 12.029, -2.835], [2.005, 4.01, -2.835], [-4.01, 4.01, -1.418], [-4.01, 8.019, -1.418], [0.0, 0.0, -1.418], [0.0, 4.01, -1.418], [-8.019, 8.019, -1.418], [-8.019, 12.029, -1.418], [-4.01, 6.015, 0.0], [-4.01, 10.024, 0.0], [0.0, 2.005, 0.0], [0.0, 6.015, 0.0], [-8.019, 10.024, 0.0], [-8.019, 14.034, 0.0], [-2.005, 2.005, 1.418], [-2.005, 6.015, 1.418], [-10.024, 10.024, 1.418], [2.005, 2.005, 1.418], [-6.015, 6.015, 1.418], [-6.015, 10.024, 1.418], [-2.005, 4.01, 2.835], [-2.005, 8.019, 2.835], [-10.024, 12.029, 2.835], [2.005, 4.01, 2.835], [-6.015, 8.019, 2.835], [-6.015, 12.029, 2.835], [0.0, 0.0, 4.253], [0.0, 4.01, 4.253], [-8.019, 8.019, 4.253], [-8.019, 12.029, 4.253], [-4.01, 4.01, 4.253], [-4.01, 8.019, 4.253], [-0.015, 2.006, 5.671], [0.008, 6.012, 5.674], [-8.03, 10.02, 5.665], [-8.036, 14.044, 5.675], [-4.008, 6.021, 5.684], [-3.994, 10.02, 5.668], [-6.01, 9.993, 7.053], [-1.99, 5.997, 7.094], [-10.037, 10.072, 7.092], [-6.013, 6.036, 7.114], [2.002, 6.006, 7.113], [-10.051, 14.034, 7.098], [-6.046, 12.012, 8.409], [-1.946, 8.014, 8.496], [-2.003, 4.003, 8.541], [1.973, 4.002, 8.53], [-6.026, 8.044, 8.558], [-10.039, 12.062, 8.543], [-3.93, 7.975, 9.894], [-4.13, 12.127, 9.886], [-7.959, 12.115, 9.912], [-0.018, 4.024, 9.989], [-3.989, 3.996, 9.987], [3.955, 3.995, 9.965], [-3.984, 10.056, 11.225], [-8.421, 10.127, 11.326], [-3.959, 6.027, 11.402], [0.043, 1.987, 11.4], [0.024, 6.022, 11.444], [-7.751, 14.053, 11.436], [-6.19, 9.555, 12.524], [-9.844, 12.977, 12.675], [-6.065, 6.683, 12.952], [-10.041, 10.465, 12.959], [2.074, 5.242, 13.081], [-1.974, 6.17, 13.292], [-8.974, 9.232, 14.961], [-2.971, 3.082, 15.174], [-11.316, 11.262, 15.052], [-0.283, 4.307, 15.185], [-3.826, 8.148, 15.153], [-4.983, 5.234, 15.248], [1.799, 2.236, 15.176], [-5.924, 10.342, 15.178], [-7.004, 7.25, 16.512], [-8.133, 12.253, 16.492], [-1.136, 1.212, 16.759], [-2.035, 6.226, 16.928], [-2.48, 8.75, 17.363], [-1.619, 3.708, 17.433], [-8.694, 14.733, 17.29], [-7.548, 9.748, 17.161], [-4.49, 6.733, 17.409], [0.408, 5.715, 17.448], [-10.679, 12.704, 17.282], [-5.564, 11.769, 17.29], [-5.016, 9.241, 18.03], [-4.048, 4.211, 18.214], [0.868, 3.218, 18.147], [-10.115, 10.228, 17.915], [-6.034, 6.243, 19.535], [-1.023, 5.19, 19.767], [-0.084, 0.157, 19.565], [-7.056, 11.214, 19.431], [-3.063, 7.276, 19.676], [-2.112, 2.243, 19.72], [-9.158, 13.231, 19.468], [-8.101, 8.291, 19.435], [-4.074, 4.273, 21.23], [0.921, 3.152, 21.178], [-10.081, 10.183, 20.934], [-5.106, 9.295, 20.988], [-4.592, 6.861, 21.802], [0.448, 5.713, 22.016], [-10.602, 12.614, 21.729], [-5.602, 11.744, 21.737], [-2.59, 8.821, 21.774], [-1.574, 3.722, 21.947], [-8.588, 14.668, 21.7], [-7.597, 9.731, 21.768]]}}, {"contact_face": "(110)", "contact_strains_percent": [5.9, 4.4], "area_angstrom2": 80.4, "formula": "As40Co18Ga37Sn36", "electron_barrier_eV": 0.59, "hole_barrier_eV": 0.63, "interface_energy_J_per_m2": 0.73, "k_mesh": [6, 2, 1], "largest_force_eV_per_angstrom": 0.051, "relaxation_settled": true, "thickest_mixed_layer_angstrom": 0.0, "contact_atoms": 54, "contact_atoms_over_3.6_angstrom_from_the_semiconductors": 36, "structure_from_the_learned_potential": {"lattice_angstrom": [[4.01, 4.01, 0.0], [-12.029, 8.019, 0.0], [-0.18, -2.528, 35.572]], "species": ["Sn", "Sn", "Sn", "Sn", "Sn", "Sn", "Sn", "Sn", "Sn", "Sn", "Sn", "Sn", "Ga", "Ga", "As", "As", "As", "As", "As", "Ga", "Ga", "Ga", "Ga", "Ga", "As", "As", "As", "As", "As", "Ga", "Ga", "Ga", "Ga", "Ga", "As", "As", "As", "As", "As", "Ga", "Ga", "Ga", "Ga", "Ga", "As", "As", "As", "As", "As", "Ga", "Ga", "Ga", "Ga", "Ga", "As", "As", "As", "As", "As", "Ga", "Ga", "Ga", "Ga", "Ga", "As", "As", "As", "As", "As", "Ga", "Ga", "Ga", "Ga", "Ga", "As", "As", "As", "As", "As", "Ga", "Ga", "Ga", "Ga", "Ga", "As", "As", "As", "As", "As", "Co", "Co", "Co", "Co", "Co", "Sn", "Co", "Sn", "Sn", "Sn", "Sn", "Sn", "Sn", "Sn", "Sn", "Sn", "Sn", "Sn", "Co", "Co", "Co", "Co", "Co", "Co", "Sn", "Sn", "Sn", "Sn", "Sn", "Sn", "Sn", "Sn", "Sn", "Sn", "Sn", "Sn", "Co", "Co", "Co", "Co", "Co", "Co"], "cartesian_positions_angstrom": [[2.033, 2.018, -13.868], [-4.671, 8.675, -13.525], [-3.386, 3.382, -13.514], [-2.484, 6.438, -12.301], [-5.57, 5.597, -12.294], [-0.131, 4.11, -12.394], [-7.862, 7.958, -12.356], [-1.043, 1.169, -12.309], [-6.942, 10.909, -12.303], [-10.024, 10.006, -10.515], [-5.276, 9.974, -10.088], [-2.738, 2.039, -10.092], [-1.468, 6.08, -9.824], [-6.55, 5.941, -9.811], [1.985, 3.94, -8.592], [-10.0, 8.069, -8.585], [-6.017, 7.957, -8.517], [-1.999, 4.064, -8.525], [-2.002, 8.013, -8.431], [-12.03, 8.017, -7.155], [0.021, 3.945, -7.1], [-8.038, 8.081, -7.095], [-4.024, 7.96, -7.053], [-3.99, 4.062, -7.058], [-0.003, 1.97, -5.683], [-8.028, 6.025, -5.705], [-8.017, 10.055, -5.682], [0.011, 5.999, -5.707], [-4.009, 6.01, -5.62], [-6.015, 10.024, -4.253], [-2.005, 6.015, -4.253], [-6.015, 6.015, -4.253], [2.005, 2.005, -4.253], [-2.005, 2.005, -4.253], [-10.024, 8.019, -2.835], [-6.015, 4.01, -2.835], [-6.015, 8.019, -2.835], [2.005, 4.01, -2.835], [-2.005, 4.01, -2.835], [-4.01, 8.019, -1.418], [0.0, 4.01, -1.418], [-4.01, 4.01, -1.418], [-8.019, 8.019, -1.418], [0.0, 0.0, -1.418], [-8.019, 6.015, 0.0], [0.0, 6.015, 0.0], [-4.01, 6.015, 0.0], [-8.019, 10.024, 0.0], [0.0, 2.005, 0.0], [-2.005, 6.015, 1.418], [2.005, 2.005, 1.418], [-2.005, 2.005, 1.418], [-6.015, 6.015, 1.418], [-6.015, 10.024, 1.418], [-2.005, 8.019, 2.835], [2.005, 4.01, 2.835], [-2.005, 4.01, 2.835], [-6.015, 8.019, 2.835], [-10.024, 8.019, 2.835], [0.0, 4.01, 4.253], [-8.019, 8.019, 4.253], [0.0, 0.0, 4.253], [-4.01, 4.01, 4.253], [-4.01, 8.019, 4.253], [0.032, 6.014, 5.657], [-8.03, 10.011, 5.709], [0.015, 1.993, 5.667], [-4.018, 6.029, 5.663], [-8.055, 6.02, 5.689], [-1.983, 6.041, 7.024], [-1.971, 1.965, 7.08], [-6.035, 6.074, 7.068], [-10.048, 9.978, 7.133], [-6.035, 10.024, 7.164], [-1.992, 4.029, 8.409], [-5.996, 4.047, 8.432], [1.996, 3.977, 8.53], [-6.043, 8.004, 8.603], [-10.089, 7.998, 8.632], [-3.989, 4.193, 9.776], [-0.058, 4.101, 9.867], [-3.941, 8.076, 9.89], [-8.071, 7.957, 10.049], [-8.12, 11.859, 10.049], [-0.079, 2.04, 11.288], [-3.339, 6.051, 11.25], [0.276, 6.247, 11.28], [-8.053, 5.906, 11.472], [-8.127, 9.903, 11.746], [-4.018, 4.193, 12.496], [3.404, 4.157, 12.612], [-1.552, 5.487, 12.545], [-1.838, 2.605, 12.692], [1.668, 2.009, 12.788], [-5.616, 6.452, 12.753], [-5.82, 9.185, 12.843], [-10.182, 7.58, 13.262], [0.759, 4.424, 13.268], [-1.654, 7.25, 14.433], [-2.612, 4.168, 14.632], [-0.336, 1.703, 14.715], [-4.054, 9.145, 14.724], [-7.113, 8.348, 14.839], [-9.192, 10.689, 14.95], [-10.154, 7.392, 16.26], [-4.9, 6.173, 16.05], [0.48, 4.965, 16.16], [1.093, 2.278, 16.912], [-5.445, 8.711, 16.949], [-4.226, 3.624, 16.747], [3.017, 4.4, 16.914], [-7.501, 6.733, 16.842], [-2.056, 5.47, 16.871], [-1.528, 2.931, 17.55], [-8.15, 9.39, 17.545], [-2.809, 8.098, 17.523], [1.593, 3.75, 19.062], [-9.024, 6.327, 18.981], [-3.738, 5.055, 19.037], [-11.347, 8.671, 18.943], [-5.941, 7.214, 19.049], [-0.622, 5.96, 19.096], [-8.17, 9.513, 20.408], [-2.857, 8.166, 20.511], [-1.533, 2.825, 20.529], [3.271, 4.071, 21.083], [-7.582, 6.94, 21.109], [-2.213, 5.496, 21.235], [1.304, 2.059, 21.118], [-5.59, 8.913, 21.128], [-4.226, 3.516, 21.193]]}, "structure_relaxed_in_r2scan": {"lattice_angstrom": [[4.01, 4.01, 0.0], [-12.029, 8.019, 0.0], [-0.154, -2.57, 35.448]], "species": ["Sn", "Sn", "Sn", "Sn", "Sn", "Sn", "Sn", "Sn", "Sn", "Sn", "Sn", "Sn", "Ga", "Ga", "As", "As", "As", "As", "As", "Ga", "Ga", "Ga", "Ga", "Ga", "As", "As", "As", "As", "As", "Ga", "Ga", "Ga", "Ga", "Ga", "As", "As", "As", "As", "As", "Ga", "Ga", "Ga", "Ga", "Ga", "As", "As", "As", "As", "As", "Ga", "Ga", "Ga", "Ga", "Ga", "As", "As", "As", "As", "As", "Ga", "Ga", "Ga", "Ga", "Ga", "As", "As", "As", "As", "As", "Ga", "Ga", "Ga", "Ga", "Ga", "As", "As", "As", "As", "As", "Ga", "Ga", "Ga", "Ga", "Ga", "As", "As", "As", "As", "As", "Co", "Co", "Co", "Co", "Co", "Sn", "Co", "Sn", "Sn", "Sn", "Sn", "Sn", "Sn", "Sn", "Sn", "Sn", "Sn", "Sn", "Co", "Co", "Co", "Co", "Co", "Co", "Sn", "Sn", "Sn", "Sn", "Sn", "Sn", "Sn", "Sn", "Sn", "Sn", "Sn", "Sn", "Co", "Co", "Co", "Co", "Co", "Co"], "cartesian_positions_angstrom": [[1.998, 2.008, -13.975], [-4.763, 8.77, -13.286], [-3.406, 3.376, -13.452], [-2.461, 6.44, -12.271], [-5.555, 5.651, -12.189], [-0.102, 4.018, -12.402], [-7.964, 8.092, -12.29], [-1.138, 1.152, -12.389], [-7.017, 10.992, -12.288], [-10.038, 9.989, -10.457], [-5.249, 9.937, -10.142], [-2.744, 2.032, -10.098], [-1.472, 6.08, -9.812], [-6.552, 5.946, -9.748], [2.004, 3.952, -8.572], [-10.003, 8.028, -8.569], [-6.02, 7.975, -8.504], [-1.992, 4.055, -8.525], [-2.001, 8.002, -8.394], [-12.017, 8.02, -7.15], [0.025, 3.936, -7.107], [-8.041, 8.09, -7.098], [-4.035, 7.964, -7.045], [-3.976, 4.054, -7.052], [-0.001, 1.97, -5.671], [-8.027, 6.031, -5.696], [-8.019, 10.06, -5.669], [0.015, 5.992, -5.699], [-4.009, 6.008, -5.612], [-6.015, 10.024, -4.253], [-2.005, 6.015, -4.253], [-6.015, 6.015, -4.253], [2.005, 2.005, -4.253], [-2.005, 2.005, -4.253], [-10.024, 8.019, -2.835], [-6.015, 4.01, -2.835], [-6.015, 8.019, -2.835], [2.005, 4.01, -2.835], [-2.005, 4.01, -2.835], [-4.01, 8.019, -1.418], [0.0, 4.01, -1.418], [-4.01, 4.01, -1.418], [-8.019, 8.019, -1.418], [0.0, 0.0, -1.418], [-8.019, 6.015, 0.0], [0.0, 6.015, 0.0], [-4.01, 6.015, 0.0], [-8.019, 10.024, 0.0], [0.0, 2.005, 0.0], [-2.005, 6.015, 1.418], [2.005, 2.005, 1.418], [-2.005, 2.005, 1.418], [-6.015, 6.015, 1.418], [-6.015, 10.024, 1.418], [-2.005, 8.019, 2.835], [2.005, 4.01, 2.835], [-2.005, 4.01, 2.835], [-6.015, 8.019, 2.835], [-10.024, 8.019, 2.835], [0.0, 4.01, 4.253], [-8.019, 8.019, 4.253], [0.0, 0.0, 4.253], [-4.01, 4.01, 4.253], [-4.01, 8.019, 4.253], [0.033, 6.013, 5.654], [-8.037, 10.017, 5.709], [0.016, 1.994, 5.668], [-4.013, 6.031, 5.661], [-8.059, 6.024, 5.684], [-1.976, 6.043, 7.027], [-1.974, 1.961, 7.081], [-6.035, 6.084, 7.057], [-10.057, 9.982, 7.146], [-6.04, 10.032, 7.16], [-1.993, 4.023, 8.4], [-5.999, 4.059, 8.411], [1.98, 3.987, 8.548], [-6.063, 8.016, 8.586], [-10.118, 8.003, 8.636], [-3.992, 4.19, 9.769], [-0.083, 4.076, 9.9], [-3.959, 8.127, 9.856], [-8.096, 8.013, 10.054], [-8.141, 11.821, 10.101], [0.032, 2.037, 11.373], [-3.307, 6.095, 11.184], [0.336, 6.256, 11.278], [-8.08, 5.934, 11.443], [-8.099, 9.887, 11.829], [-3.965, 4.234, 12.421], [3.427, 4.146, 12.621], [-1.519, 5.469, 12.47], [-1.802, 2.617, 12.662], [1.751, 2.018, 12.923], [-5.604, 6.468, 12.632], [-5.818, 9.233, 12.84], [-10.174, 7.601, 13.425], [0.814, 4.416, 13.286], [-1.616, 7.345, 14.282], [-2.586, 4.22, 14.57], [-0.401, 1.69, 14.704], [-4.017, 9.068, 14.66], [-7.037, 8.208, 14.753], [-9.271, 10.67, 15.186], [-9.997, 7.242, 16.381], [-4.747, 6.148, 16.106], [0.3, 5.075, 16.119], [0.726, 2.581, 16.855], [-5.297, 8.571, 16.92], [-4.266, 3.605, 16.613], [2.753, 4.588, 16.896], [-7.317, 6.577, 16.746], [-2.19, 5.492, 16.928], [-1.737, 3.019, 17.545], [-7.869, 9.159, 17.404], [-2.712, 8.07, 17.51], [1.523, 3.775, 19.03], [-8.832, 6.16, 18.897], [-3.763, 5.032, 19.101], [-11.414, 8.708, 18.694], [-5.847, 7.142, 19.044], [-0.679, 5.954, 19.146], [-8.197, 9.473, 20.224], [-2.867, 8.157, 20.546], [-1.478, 2.762, 20.534], [3.334, 3.957, 20.913], [-7.579, 6.96, 21.014], [-2.296, 5.579, 21.269], [1.304, 1.931, 20.925], [-5.63, 8.948, 21.055], [-4.26, 3.55, 21.216]]}}], "notes_on_the_results": {"notes": ["in cells 2 and 3 the two interfaces together are rich in the semiconductor's anions, as the search could choose among a face's endings and add atoms; a real contact with fewer to draw on could have another barrier", "in 1 of its 4 cells the two crystals have mixed, so the interface isn't abrupt: the barrier there is that of the mixed layer found, and not of the contact's own crystal and face, and the interface energy includes the heat of that reaction, as far as this thin cell and short search let it go", "the search could add or remove atoms at the chemical potentials given, as if from a reservoir, and the interface energy includes what that gained; had the two crystals been their only source, with pure elements left over, the same cells would give 0.84 J/m², or less if those elements reacted in turn", "the calculated gap is 0.2 to 0.4 eV narrower than the measured one"]}, "run_times": ["structure search with the learned potential PET-MAD, 4 runs (131 to 180 atoms): 632 to 851 s each on 16 vCPUs (AMD EPYC, Intel Xeon).", "r²SCAN relaxation in our DFT code, 3 runs (131 to 158 atoms): 199 to 262 s each on 16 vCPUs (AMD EPYC).", "r²SCAN single point in our DFT code (143 atoms): 654 s on 60 vCPUs (AMD EPYC).", "r²SCAN relaxation in our DFT code (180 atoms): 340 s on 60 vCPUs (AMD EPYC).", "r²SCAN single point in our DFT code, 2 runs (158 to 180 atoms): 131 to 180 s each on 60 vCPUs (AMD EPYC).", "r²SCAN single point in our DFT code (131 atoms): 260 s on 16 vCPUs (AMD EPYC)."]}